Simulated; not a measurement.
{"formula": "CsHoZnTe3", "space_group": "Cmcm", "property": "point defect", "of": {"defect": "Zr on Ho's site"}, "method": {"name": "r²SCAN+rVV10 supercell at one k-point, searched from several starting structures in PBEsol, corrected for its size, and set against HSE06's band edges", "program": "VASP 6.6.1, with our DFT code for the band edges and the permittivity, and pydefect 0.10.1 for the correction"}, "notes": ["Charges from +1 to −1 were calculated, in a supercell of 48 atoms whose images lie 10.6 Å apart. There, at one mean-value k-point, away from Γ, VASP relaxed twelve defect structures with PBEsol, and then, with r²SCAN+rVV10, the best at each charge that the defect held. A relaxation stops, often at its first step in the second functional, once it is predicted to gain under 4 meV more in the first or 8 meV in the second, and that gain is counted. One that runs out of steps may have up to 50 meV left. The size correction (after Kumagai and Oba) uses a static permittivity of 7.1 to 13.7 by axis.", "Where Zr has a partly filled d or f shell, its levels are less sure, since r²SCAN misplaces such a shell.", "Each charge's spin was chosen at a k-point that splits degenerate levels, and in PBEsol unless another came close there, so a higher one may be the true one. Only the nearest neighbours are listed, so longer bonds may be left out.", "The remaining notes are on the crystal's structure and ground state.", "Ho is calculated as trivalent, with its 4f electrons held in the core, so their moment and levels are left out. Its PAW file is pslibrary's, regenerated with an added f projector that was set by agreement with VASP.", "The gap in r²SCAN+rVV10 is typically 20 to 30% too narrow, by our tests.", "With spin–orbit coupling a gap in r²SCAN+rVV10 is usually too narrow, so it needn't be nearer the real one than the gap without.", "The ground state's values with spin–orbit coupling are our DFT code's without it, plus the changes that VASP finds in r²SCAN, since our DFT code can't add it with our PAW files that hold 4f electrons in the core."], "caution": "The crystal's structure or ground state is in some doubt; see the notes after the results.", "values": {"host_band_gap_eV": 2.07, "stable_charges": [1, 0, -1], "transition_levels": [{"charges": "+1/0", "above_valence_band_eV": 1.16, "below_conduction_band_eV": 0.91}, {"charges": "0/-1", "above_valence_band_eV": 1.87, "below_conduction_band_eV": 0.2}], "formation_energy_with_fermi_level_at_valence_band_top_eV": {"+1": -0.77, "0": 0.4, "-1": 2.27}, "formation_energy_with_fermi_level_in_mid_gap_eV": 0.27, "growth_for_these_energies": {"favours_the_defect": "most", "chemical_potentials_from_elements_at_0_K_eV": {"Zr": -1.19, "Ho": -2.93}, "in_equilibrium_with": ["solid Zr₅Zn₃₉ from the Materials Project", "solid Cs₂Zn₃Te₄ (structure by analogy)", "solid CsZr₅Te₈ from Alexandria", "solid Cs₂ZrTe₃ (structure by analogy)"]}, "unpaired_electrons_outside_4f_shells": {"+1": 0, "0": 1, "-1": 2}, "capture_of_a_carrier": {"charge_before": 0, "captures": "hole", "zero_phonon_line_eV": 1.16, "relaxation_energy_eV": 0.22, "mean_phonon_energy_meV": 17, "huang_rhys_factor": 13.0, "classical_barrier_to_nonradiative_capture_eV": 1.0, "emission_peak_if_radiative_eV": 0.94, "emission_width_at_300_K_eV": 0.26}}, "structure": {"cell": {"a": 4.364, "b": 16.744, "c": 11.568}, "sites": [["Cs", "4c", 0, 0.2554, 0.25], ["Ho", "4a", 0, 0, 0], ["Zn", "4c", 0, 0.5402, 0.25], ["Te", "4c", 0, 0.9419, 0.25], ["Te", "8f", 0, 0.3775, 0.5562]], "relaxed_in": "r²SCAN+rVV10", "starting_structure": "a measured one from the Crystallography Open Database"}, "ground_state": {"method": "r²SCAN+rVV10", "program": "our DFT code", "energy_above_hull_meV_per_atom": 0, "magnetic_order_without_4f_moments": "none"}, "notes_on_the_results": {"notes": ["Aligned by the mean electrostatic potential, HSE06's valence-band top lies 0.22 eV below r²SCAN+rVV10's, and its conduction-band bottom 0.15 eV above r²SCAN+rVV10's, whose gap is 1.70 eV with the supercell's settings. These values leave out spin–orbit coupling, which narrows the ground state's gap by 0.23 eV. The 4f electrons of Ho are held in the core, so any band edge, level or trapping that they would bring is left out. Unless it is said below, a deep level stays put while those edges move, so its depth changes by that edge's shift.", "At a charge of +1, it has 6 Te at 2.95 Å and 4 Zn at 3.67 to 3.70 Å, where Ho had 6 Te at 3.06 Å and 4 Zn at 3.68 Å. At a charge of 0, with one unpaired electron and 86% of the atoms' spin on one Zr, it has 6 Te at 2.99 Å and 4 Zn at 3.66 to 3.71 Å, where Ho had 6 Te at 3.06 Å and 4 Zn at 3.68 Å. At a charge of −1, with two unpaired electrons and 75% of the atoms' spin on one Zr, it has 6 Te at 3.01 to 3.03 Å and 4 Zn at 3.64 to 3.70 Å, where Ho had 6 Te at 3.06 Å and 4 Zn at 3.68 Å.", "At a charge of 0 the defect can capture a hole from the valence-band top, which frees 1.16 eV. The atoms then move, by 2.2 amu^½ Å in mass-weighted distance, and give 0.22 eV to phonons, so the emission peaks at 0.94 eV. Of that relaxation, 0.12 eV is the correction for the cell's size, mostly for the ions' polarisation beyond it. The motion and its forces are only those within the cell. By the forces that set off that motion, the phonons' mean energy is 17 meV, and so the Huang–Rhys factor is 13. That makes the band 0.14 eV wide at half its height in the cold, and 0.26 eV at 300 K. The two states' parabolas cross 1.0 eV up, which is the classical barrier to capture without light. Any error in HSE06's gap passes into these energies. Stiff modes rule the phonons' mean energy, so the Huang–Rhys factor is a lower bound. In our tests in GaN, this method's emission peaks were 0.15 to 0.9 eV too low.", "With the Fermi level less than 0.77 eV above the valence-band top its energy is below zero, so it would form until it had pushed the Fermi level back.", "The remaining notes are on the crystal's structure and ground state.", "The ground state's band edges weren't searched for again with spin–orbit coupling, so its gap with that may be too wide."], "on_the_method": {"known_error": "Twenty donors' levels were 0.15 eV from measured ones on average, but the seven deeper than 0.1 eV were 0.4 off and the worst 1.4; formation energies were 0.5 eV off for Schottky and Frenkel pairs, nearly all in halides, and a like calculation of neutral oxygen vacancies was 0.8 eV off."}}, "run_times": {"this_property": ["Our DFT code, r²SCAN single point, 2 runs (12 atoms): 16 s (24 k-points) and 21 s (120 k-points) on 4 vCPUs (AMD EPYC).", "Our DFT code, r²SCAN single point with band energies (12 atoms, 24 k-points, bands at 49 k-points): 11 s on 16 vCPUs (Intel Xeon).", "Our DFT code, r²SCAN single point with band energies (12 atoms, 24 k-points, bands at 8 k-points): 17 s on 4 vCPUs (AMD EPYC).", "Our DFT code, HSE06 single point with band energies (12 atoms, 24 k-points, bands at 1 k-point): 3.4 min on 16 vCPUs (AMD EPYC).", "Our DFT code, r²SCAN single point with band energies (12 atoms, 81 k-points, bands at 4 k-points): 23 s on 4 vCPUs (AMD EPYC).", "Our DFT code, r²SCAN DFPT Γ-point phonons, permittivity and Born charges with their ground state (12 atoms, 48 k-points, 768-point k-mesh for the field's response in a reduced basis): 18 min on 16 vCPUs (AMD EPYC).", "pydefect, finite-size charge corrections, 14 runs: 2 to 3 s each on 4 vCPUs, summing to 31 s.", "Its runs, timed or not, include those on the perfect crystal, and any on an element, but not those behind its hull of competing phases."]}}